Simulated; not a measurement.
{"molecule": "PtOF", "what": "The cross section and rate for the ionisation of fluorooxoplatinum by electrons, with its polarisability, in the gas", "formula": "FOPt", "about": "Each species is calculated as one molecule in vacuum, in its lowest form found. Molecules are chosen to fill series, and some have never been made.", "series": ["The ions of MOF, in the gas", "The ions of Pt(O)X, in the gas", "The ions of PtOFₙ, in the gas"], "method": {"structure": "The lowest form found of the neutral, a quartet, from starts that the learned potential OrbMol-v2 proposed. It was relaxed in ωB97X-D3(BJ), in PySCF.", "cross_section": "The binary-encounter-Bethe (BEB) model of Kim and Rudd (Phys. Rev. A 50, 3954), a formula with no fitted constant, on the binding and kinetic energies of Hartree–Fock orbitals from PySCF 2.15.1. Those are in def2-TZVP. The level with the largest share (100%) of the orbital that ωB97X-D3(BJ)'s ion lacks is moved to ωB97M-V's vertical ionisation energy, as is any that lies above that, and the others keep Hartree–Fock's energies, which are often too deep. The rates depend strongly on those levels, so they're rougher than the peak. It's the total over all the ions that a collision gives, but leaves out excitation followed by autoionisation. Orbitals of like energies are listed together. Atoms beyond Ne have that basis uncontracted, and SBKJC core potentials, after Huo and Kim (Chem. Phys. Lett. 319, 576). Ionisation from those cores is left out.", "on_G₀W₀'s_levels": "The same sum, on ωB97X-D3(BJ)'s orbitals in that basis, with their binding energies from PySCF's G₀W₀ (density-fitted, by analytic continuation), and with no level moved. Each estimates a band of the photoelectron spectrum, without spin–orbit coupling, though beyond about 20 eV a real band often breaks up into satellites. Levels that DFT puts deeper than 40 eV only keep DFT's energies, and are marked so. A level's make-up is Löwdin's, in the free atoms' orbitals. Each spin has levels of its own, which only roughly stand for the ion's multiplets.", "dipole_and_polarisability": "ωB97M-V without its VV10 term, in PySCF, with all electrons in x2c-TZVPPall and diffuse functions. The polarisability is the electronic part alone, from the dipole in small static fields."}, "checks_against_measurements": ["On 1 measured peak cross section of a transition metal's compound, BEB on Hartree–Fock's levels is off by 0.30 Å² (2.0%), but that is too few to judge. BEB on G₀W₀'s levels is off by 9.7%.", "The rates, and the cross sections away from the peak, aren't checked.", "On 23 measured first photoelectron bands of transition metals' compounds (mostly closed shells), G₀W₀ is off by a mean of 0.25 eV (2.6%) and at most 0.7 eV, which passes the limit of 5% that was set beforehand. Their deeper levels aren't checked.", "On 16 measured polarisabilities (of hydrides, halides, three metallocenes and OsO4), ωB97M-V is off by a mean of 0.31 Å³ (3.6%), which passes the limit of 6% that was set beforehand, as do its trends. It had no case like this one, so this counts as unchecked."], "doubts": ["Some of these results are doubtful; see the notes after them."], "vertical_ionisation_energy_eV": {"ωB97M-V": 11.17, "PBE0-D3(BJ)": 11.09, "r²SCAN-D4": 10.82, "B2GP-PLYP-D3(BJ)": 11.52, "CCSD(T)": 11.0}, "Hartree–Fock_orbitals_[binding_eV,kinetic_eV,electrons]": [[11.9, 45.4, 1], [12.5, 59.3, 2], [12.9, 64.9, 2], [13.2, 84.0, 2, "moved to the ionisation energy"], [14.5, 64.9, 2], [15.4, 77.5, 1], [16.0, 75.6, 3], [16.8, 76.2, 2], [18.3, 70.1, 1], [20.4, 66.5, 3], [32.9, 78.1, 1], [39.2, 89.3, 1], [40.5, 103.5, 2], [71.6, 64.1, 3], [74.1, 63.6, 2], [75.9, 64.1, 1], [123.2, 49.0, 2], [562.8, 794.6, 2], [713.4, 1013.4, 2]], "BEB_cross_section_Å²": {"12 eV": 0.0451, "15 eV": 0.564, "20 eV": 1.91, "30 eV": 4.21, "50 eV": 6.4, "70 eV": 7.17, "100 eV": 7.41, "200 eV": 6.5, "500 eV": 4.17, "1000 eV": 2.62}, "its_peak": {"eV": 98, "Å²": 7.41}, "BEB_rate_coefficient_for_Maxwellian_electrons_m³_per_s": {"kT = 2 eV": {"value": 7.8e-17, "with_the_methods'_highest_and_lowest_ionisation_energies": [7.2e-17, 8.5e-17]}, "kT = 3 eV": {"value": 8.4e-16, "with_the_methods'_highest_and_lowest_ionisation_energies": [8e-16, 8.8e-16]}, "kT = 5 eV": {"value": 6.7e-15, "with_the_methods'_highest_and_lowest_ionisation_energies": [6.6e-15, 6.9e-15]}, "kT = 10 eV": {"value": 4.1e-14, "with_the_methods'_highest_and_lowest_ionisation_energies": [4.1e-14, 4.2e-14]}}, "on_G₀W₀'s_levels": {"G₀W₀_levels_[binding_eV,kinetic_eV,electrons,make-up]": [[11.1, 84.1, 2, "47% Pt 5d, 31% O 2p"], [11.6, 42.7, 1, "42% Pt 6s, 36% Pt 5d"], [11.7, 64.2, 2, "100% Pt 5d"], [12.7, 70.4, 2, "50% F 2p, 33% O 2p"], [13.1, 64.4, 2, "100% Pt 5d"], [13.4, 78.1, 1, "47% O 2p, 45% F 2p"], [14.3, 78.4, 3, "65% F 2p, 31% O 2p"], [14.7, 64.9, 2, "44% F 2p, 41% Pt 5d"], [16.3, 61.1, 2, "51% Pt 5d, 39% O 2p"], [16.4, 73.4, 1, "44% F 2p, 24% O 2p"], [17.3, 72.0, 1, "34% O 2p, 30% Pt 5d"], [28.8, 80.7, 1, "84% O 2s"], [31.5, 85.2, 1, "87% O 2s"], [35.2, 105.1, 2, "92% F 2s"], [65.6, 64.6, 5, "100% Pt 5p", "DFT's"], [67.7, 64.4, 1, "98% Pt 5p", "DFT's"], [111.9, 50.3, 2, "99% Pt 5s", "DFT's"], [525.2, 794.0, 2, "100% O 1s", "DFT's"], [672.7, 1012.9, 2, "100% F 1s", "DFT's"]], "BEB_cross_section_Å²": {"12 eV": 0.0779, "15 eV": 0.806, "20 eV": 2.59, "30 eV": 5.18, "50 eV": 7.57, "70 eV": 8.35, "100 eV": 8.54, "200 eV": 7.39, "500 eV": 4.68, "1000 eV": 2.93}, "its_peak": {"eV": 93, "Å²": 8.56}, "BEB_rate_coefficient_for_Maxwellian_electrons_m³_per_s": {"kT = 2 eV": 1.1e-16, "kT = 3 eV": 1.1e-15, "kT = 5 eV": 8.8e-15, "kT = 10 eV": 5.1e-14}, "agreement": "Its first level, at 11.13 eV, is 3% below ωB97M-V's vertical ionisation energy without its spin–orbit shift. Its peak is 15% above that on Hartree–Fock's levels, and its rate at kT = 3 eV is 37% above theirs."}, "in_ωB97M-V": {"dipole_moment_D": 0.98, "mean_polarisability_Å³": 5.58}, "atoms_in_ωB97X-D3(BJ)_Å": "Pt 0.000 0.000 0.000; O -0.962 -1.408 -0.363; F 1.049 1.536 0.399", "notes_on_the_results": {"doubts": ["The methods disagree on the spin of PtOF: the doublet is lower in r²SCAN-D4, by up to 0.22 eV. The relaxed PtOF is taken as the quartet in every method.", "In ωB97M-V, PtOF⁺ at the neutral's structure is a mixture of spins (⟨S²⟩ is 2.33, against 2.00 for a pure triplet), and no energy is corrected for that."]}, "run_times": ["ωB97X-D3(BJ) relaxations of a neutral species, with its vibrations, and its single points in four functionals and with spin–orbit coupling, and its ions at that structure, its Hartree–Fock orbitals and its dipole in small fields, in PySCF (3 atoms): 441 s on 4 vCPUs (AMD EPYC).", "ωB97X-D3(BJ) single points of a neutral and its cation, with the neutral's Hartree–Fock orbitals and G0W0 levels, in PySCF (3 atoms): 26 s on 4 vCPUs (AMD EPYC)."]}